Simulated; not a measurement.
{"title": "On bare monoclinic ZrO₂(-111), one Zr atom takes 1 acnac", "sort": "removal by an acid", "process": "A model of a step in thermal atomic layer etching. Materials and reagents are varied systematically, so this pair needn't be a known or workable etch.", "surface": "bare monoclinic ZrO₂(-111). The reacting atom is one of the top Zr atoms, chosen for its low coordination. It starts with 6 O as neighbours.", "notation": "Each energy is that of its equation's right side less the left, so it's negative where energy is released. What isn't in square brackets is a gas. acnac is 4-iminopent-2-en-2-olate.", "series": [{"series": "On oxides, a metal atom takes 1 acnac", "what_changes": "the surface", "here": "bare monoclinic ZrO₂(-111)"}, {"series": "On bare monoclinic ZrO₂(-111), one Zr atom takes 1 of an anionic ligand", "what_changes": "the ligand", "here": "acnac"}, {"series": "On bare monoclinic ZrO₂(-111), one Zr atom takes one acnac after another", "what_changes": "their number", "here": 1}], "method": {"slab": "The slab was cut from the bulk crystal, with 3 trilayers, of which the lowest is held. Its back is bare and relaxed. For this record DFT relaxed all but the 36 held atoms of the slab's 108 (Zr₃₆O₇₂), in a periodic cell of 11.97 by 12.18 Å at 114° (1.33 nm²) that is 27.5 Å high.", "dft": "Plane-wave PAW DFT in our DFT code, with a cutoff of 570 eV (around which the plane waves fade out), the Γ point alone, Gaussian smearing of 0.02 eV and a dipole correction. Each gas is one molecule in a box, at the same cutoff. Structures were converged on r²SCAN+rVV10's own forces, to 0.03 eV/Å unless a doubt says otherwise, by our optimiser, in which a learned potential only chooses the next point. Each energy is then a single point with a search for lower electronic states, magnetic ones included. The values in HSE06-D3(BJ), rev-vdW-DF2, RPBE and ωB97M-V are such single points on r²SCAN+rVV10's structures, and not those methods' own minima or saddles. RPBE has no dispersion term, so can put a state that dispersion binds, as it does a large adsorbed molecule, far too high.", "search": "Each changed surface was searched with the potential PET-MAD-S 1.6, learned from r²SCAN without spin, with D3(BJ) added, in 432 relaxations from random starts, short hot dynamics, ligands placed anew, hops of anions and hops of protons. Only forms in which every ligand is whole and bonded to the reacting atom, and no other metal atom has moved by over 1.6 Å, were counted. Those counts include a deeper search, from new starts and with more moves of anions, for the surface with 1 acnac on its Zr atom and 1 H on its O atoms. Molecules' shapes and spins were searched with the learned potential OrbMol-v2. DFT relaxed the lowest one or few of each, and its own lowest is given. A lower form may exist."}, "known_errors": ["This sort missed our check against whether acetylacetone etches oxide powders continuously, a little or not at all, which tests only an order. Over 9 cases, the energy of an atom's whole removal from one flat face in r²SCAN+rVV10 put 7 of 20 like pairs (35%) in the measured order, where the mark was 75% and chance gives 50%. So these energies alone don't tell which oxides an acid etches. No other acid was tested. Split afterwards, 4 of 6 pairs of one valence were right, but only 3 of the other 14. The likely reason is that these energies lack the entropy of the gas that is used up, and so favour a metal that takes more ligands.", "A search with twice the effort and another seed led DFT to a form of one of the changed surfaces over 0.1 eV lower in 11 of 46 repeated cases (by up to 1.33 eV). Those repeats were made without any deeper search. On halides, slabs with 1.5 to 2.1 times the atoms changed 12 cases' energies by 0.076 eV on average (2.1% of their mean size), and by at most 0.22. VASP, on the same structures and where it found the same total moments, changed 26 cases' energies by 0.035 eV on average (1.3% of their mean size), and by at most 0.18. A finer k-mesh changed 24 cases' energies by 0.007 eV on average (0.2% of their mean size), and by at most 0.08.", "With two or more ligands on the atom, one search alone can miss a far lower form. ", "Molecules and crystals passed our check of the changes between like cases, against measured or tabulated enthalpies, which include the vibrations that these energies lack. r²SCAN+rVV10's mean errors, with their shares of the enthalpies' mean size, were 0.17 eV (5%) for 19 sublimations of halides, 0.10 eV (9%) for 13 gaseous dimers and adducts, 0.31 eV (33%) for 9 gas reactions that each exchange two to four F for Cl (half of it from InF₃ alone) and 0.33 eV (35%) for 4 reactions that form gaseous acetylacetonates. In the first two groups its values mostly lie above the enthalpies. On r²SCAN+rVV10's structures the four shares were 4, 8, 50 and 52% in HSE06-D3(BJ); 11, 10, 39 and 46% in rev-vdW-DF2; 43, 42, 41 and 53% in RPBE; 4, 5, 35 and 24% in ωB97M-V.", "Energies are electronic ones, extrapolated to no smearing, with no zero-point, thermal or entropy terms and no spin–orbit coupling. They hold for this slab and coverage, and the slab's size wasn't varied for this case.", "These are differences between minima. No barrier was calculated, nor any decomposition of the ligands, and each gas is the one written molecule, though some would condense or form larger ones."], "values": [{"quantity": "energy to take up the last ligand from its acid", "definition": "[the starting surface] + Hacnac → [the surface with 1 acnac on its Zr atom and 1 H on its O atoms]", "eV": {"r²SCAN+rVV10": -2.37, "HSE06-D3(BJ)": -2.46, "rev-vdW-DF2": -1.97, "RPBE": -0.4, "ωB97M-V": -2.55}, "agreement": "The 4 methods with dispersion agree on the sign, and span 0.58 eV, or 24% of r²SCAN+rVV10's value. RPBE, without dispersion, has the same sign as r²SCAN+rVV10."}], "states": {"about": "All of these are r²SCAN+rVV10's, unless a key names another method. An atom's number is its place in the cell, and a bonded neighbour is any atom within about 1.3 times the sum of the covalent radii. A slab's gap and edges are those of the whole thin slab at its k-points, surface states and underside included, so they aren't the material's own. The dipole is the whole cell's, and is positive where its positive end is on top. Numbers differ from state to state. Positions are those of the reacting atom, its ligands and their bonded neighbours, or of the atoms around a vacancy, with the vacuum along +z.", "each": [{"state": "the starting surface", "formula": "Zr₃₆O₇₂", "bonded_neighbours_Å": {"Zr99": "O106 1.98, O75 2.00, O96 2.13, O78 2.26, O105 2.27, O102 2.28"}, "bonds_that_tie_it_to_the_surface_Å": {"Zr99": [1.98, 2.0, 2.13, 2.26, 2.27, 2.28]}, "bader_charges_e": {"Zr99": 2.65}, "gap_eV": {"r²SCAN+rVV10": 4.17, "HSE06-D3(BJ)": 5.26}, "band_edges_from_the_vacuum_eV": {"r²SCAN+rVV10": {"highest_filled": -6.88, "lowest_empty": -2.71}, "HSE06-D3(BJ)": {"highest_filled": -7.57, "lowest_empty": -2.31}}, "dipole_e_Å": 0.0, "positions_Å": "O75 -0.26 2.79 12.31; O78 -3.07 3.64 12.66; O96 0.11 5.24 13.88; Zr99 -1.19 3.55 13.91; O102 -2.42 1.66 14.27; O105 -2.34 5.45 14.36; O106 0.34 2.67 14.81"}, {"state": "the surface with 1 acnac on its Zr atom and 1 H on its O atoms", "formula": "Zr₃₆C₅H₉NO₇₃", "other_starts_relaxed_by_dft_lie_higher_by_eV": [0.01, 0.01, 0.05], "bonded_neighbours_Å": {"Zr99": "O75 2.11, O96 2.11, O109 2.16, O78 2.18, O106 2.20, O105 2.23, O102 2.26", "H124": "O106 0.96"}, "bonds_that_tie_it_to_the_surface_Å": {"Zr99": [2.11, 2.11, 2.18, 2.2, 2.23, 2.26]}, "ligands'_bonds_to_metal_atoms_Å": ["acnac: O109–Zr99 2.16, N115–Zr89 2.23"], "rise_from_its_starting_place_Å": 0.1, "bader_charges_e": {"Zr99": 2.72, "O109": -1.28, "N115": -1.36, "sum over the ligands": -0.66}, "gap_eV": {"r²SCAN+rVV10": 3.39, "HSE06-D3(BJ)": 4.19}, "band_edges_from_the_vacuum_eV": {"r²SCAN+rVV10": {"highest_filled": -5.63, "lowest_empty": -2.23}, "HSE06-D3(BJ)": {"highest_filled": -6.07, "lowest_empty": -1.87}}, "dipole_e_Å": 0.49, "positions_Å": "O75 -0.22 2.74 12.40; O78 -3.05 3.62 12.75; Zr89 -4.28 2.05 13.52; O96 0.09 5.21 13.86; Zr99 -1.27 3.61 14.01; O102 -2.21 1.55 14.14; O105 -2.35 5.53 14.31; O106 0.53 2.70 14.87; O109 -1.70 3.61 16.12; C110 -2.33 4.34 16.99; C111 -1.49 5.37 17.69; C112 -3.68 4.23 17.26; C113 -4.57 3.42 16.52; C114 -6.04 3.70 16.58; N115 -4.15 2.47 15.71; H116 -2.04 5.89 18.47; H117 -0.60 4.90 18.11; H118 -1.15 6.10 16.94; H119 -4.10 4.93 17.98; H120 -6.34 3.93 17.61; H121 -6.25 4.60 15.99; H122 -6.60 2.83 16.24; H123 -3.15 2.32 15.86; H124 0.47 2.37 15.77"}, {"state": "Hacnac", "formula": "C₅H₉NO", "bonded_neighbours_Å": {"H1": "N8 1.02"}, "bader_charges_e": {"H1": 0.51, "O2": -1.21, "N8": -1.28}}]}, "run_times": ["r²SCAN+rVV10 relaxation in our DFT code, with the learned potential PET-MAD choosing the steps, 5 runs (108 to 124 atoms): 32 to 171 s each on 16 vCPUs (AMD EPYC, Intel Xeon).", "r²SCAN+rVV10 single point in our DFT code, with a search for lower electronic states, 5 runs (108 to 124 atoms): 66 to 197 s each on 16 vCPUs (AMD EPYC).", "search for low forms with the learned potential PET-MAD and D3(BJ), 3 runs (111 to 124 atoms): 1,016 to 2,407 s each on 16 vCPUs (Intel Xeon).", "search for low forms with the learned potential PET-MAD and D3(BJ), 2 runs (108 to 111 atoms): 1,792 to 2,085 s each on 32 vCPUs (AMD EPYC, Intel Xeon).", "rev-vdW-DF2 single point in our DFT code, with a search for lower electronic states, 2 runs (108 to 124 atoms): 32 to 77 s each on 16 vCPUs (AMD EPYC, Intel Xeon).", "RPBE single point in our DFT code, with a search for lower electronic states, 2 runs (108 to 124 atoms): 24 to 58 s each on 16 vCPUs (AMD EPYC, Intel Xeon).", "HSE06-D3(BJ) single point in our DFT code, with a search for lower electronic states (108 atoms): 20 s on one H200.", "ωB97M-V single point in our DFT code, with a search for lower electronic states (108 atoms): 36 s on one H200.", "HSE06-D3(BJ) single point in our DFT code, with a search for lower electronic states (124 atoms): 683 s on 16 vCPUs (Intel Xeon).", "ωB97M-V single point in our DFT code, with a search for lower electronic states (124 atoms): 3,094 s on 16 vCPUs (Intel Xeon).", "search for a molecule's low forms with the learned potential OrbMol-v2 (16 atoms): 68 s on 8 vCPUs (Intel Xeon).", "r²SCAN+rVV10 relaxation of a molecule in our DFT code, with the learned potential OrbMol-v2 choosing the steps (16 atoms): 30 s on 16 vCPUs (AMD EPYC).", "r²SCAN+rVV10 single point of a molecule in our DFT code, with a search for lower electronic states (16 atoms): 53 s on 8 vCPUs (AMD EPYC).", "rev-vdW-DF2 single point of a molecule in our DFT code, with a search for lower electronic states (16 atoms): 33 s on 8 vCPUs (AMD EPYC).", "RPBE single point of a molecule in our DFT code, with a search for lower electronic states (16 atoms): 18 s on 8 vCPUs (AMD EPYC).", "HSE06-D3(BJ) single point of a molecule in our DFT code, with a search for lower electronic states (16 atoms): 19 s on one H200.", "ωB97M-V single point of a molecule in our DFT code, with a search for lower electronic states (16 atoms): 20 s on one H200."]}